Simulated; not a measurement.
{"formula": "Zr4RhIr", "space_group": "I422", "property": "plasma frequency and Fermi velocity", "method": {"name": "r²SCAN", "program": "The DFT code and BoltzTraP2 26.3.1", "known_error": "In our tests on 28 metals, its plasma frequencies missed the measured ones by 13% in the median and were mostly too high, most of all in the magnets Fe and FeSn, at 1.7 and 2.6 times the measured."}, "notes": ["BoltzTraP2 interpolated the bands from 163 irreducible k-points. The sums over the Fermi surface are at 300 K, without spin–orbit coupling. The plasma frequency is Drude's, unscreened. All electrons are taken to have one mean free path λ, which isn't calculated. Correlations that make electrons heavier are left out."], "values": {"plasma_frequency_eV": 3.3, "rms_fermi_velocity_1e5_m_per_s": 2.7, "resistivity_times_mean_free_path_1e-16_ohm_m2": 13.7, "lowest_plasma_frequency_eV": 3.18, "highest_plasma_frequency_eV": 3.52, "resistivity_times_mean_free_path_along_best_axis_1e-16_ohm_m2": 13.1, "resistivity_times_mean_free_path_along_worst_axis_1e-16_ohm_m2": 14.1}, "structure": {"cell": {"a": 6.491, "c": 5.742}, "sites": [["Zr", "8j", 0.1714, 0.6714, 0.25], ["Rh", "2a", 0, 0, 0], ["Ir", "2b", 0, 0, 0.5]], "relaxed_in": "r²SCAN", "starting_structure": "a calculated one from the Alexandria database"}, "ground_state": {"method": "r²SCAN", "program": "dft", "energy_above_hull_meV_per_atom": 18, "magnetic_order": "none"}, "notes_on_the_results": {"notes": ["The plasma frequency is 3.18 eV in the ab plane and 3.52 along c, with a root mean square of 3.30. On their own k-mesh, these sums have 1.15 states per eV and atom at the Fermi level.", "The resistivity times λ is 14.1 × 10⁻¹⁶ Ω m² in the ab plane and 13.1 along c, with a harmonic mean of 13.7."]}, "run_times": {"this_property": ["r²SCAN single point with band energies, 2 runs (6 atoms, 360 k-points): 16 s (bands at 66 k-points) and 25 s (bands at 163 k-points) on 4 vCPUs (AMD EPYC).", "r²SCAN single point with band energies (6 atoms, 360 k-points, bands at 320 k-points): 14 s on 16 vCPUs (AMD EPYC).", "BoltzTraP2, band interpolation and Boltzmann transport, 2 runs (6 atoms, 6 bands): 4 s (66 irreducible k-points) and 4 s (163 irreducible k-points) on 4 vCPUs (Intel Xeon).", "Together these used 7.0 vCPU-minutes."]}}